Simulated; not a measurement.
{"formula": "NbSe2", "space_group": "P-6m2", "property": "magnetic moments under pressure", "method": {"name": "r²SCAN+rVV10, from cells of slightly less and more volume with the shape and atoms relaxed, at 0 K", "program": "dft", "known_error": "In our tests of r²SCAN on three strongly magnetic metals, the net moment's fall with pressure was within 12% of the measured one in two of them, but three times too small in YFe₂, and in 29 crystals whose d ln m/d ln V was 1 or more, another meta-GGA found no magnetic order in half, and typically differed by a factor of two in the rest."}, "notes": ["Its molecules, chains or layers are only weakly bound to one another, so the modulus, and any slope per GPa, is rough.", "The remaining notes are on the crystal's structure and ground state.", "r²SCAN+rVV10 can give a metal moments that are too large, or that the real one lacks, and can choose the wrong order."], "caution": "Some of these results are doubtful; see the notes after them.", "structure": {"cell": {"a": 3.481, "c": 25.451}, "sites": [["Nb", "1a", 0, 0, 0], ["Nb", "1d", "1/3", "2/3", 0.5], ["Nb", "2g", 0, 0, 0.2474], ["Se", "2g", 0, 0, 0.4346], ["Se", "2h", "1/3", "2/3", 0.1827], ["Se", "2i", "2/3", "1/3", 0.0653], ["Se", "2i", "2/3", "1/3", 0.3123]], "relaxed_in": "r²SCAN+rVV10", "starting_structure": "a calculated one from the Materials Project"}, "values": {"log_moment_slope_with_log_volume": 2.43, "hydrostatic_bulk_modulus_GPa": 35.4}, "measured": ["Measured on NbSe2 (P63/mmc): bulk modulus 41 GPa."], "ground_state": {"method": "r²SCAN+rVV10", "program": "dft", "energy_above_hull_meV_per_atom": 24, "magnetic_order": "ferromagnetic", "kind_of_order_is_decided_in_this_method": false}, "notes_on_the_results": {"notes": ["With 2% less and more volume (steps of 0.02 in ln V), and the shape and atoms relaxed, in the same magnetic order, the pressure changes by +0.79 and −0.63 GPa, which is a bulk modulus of 35.4 GPa. Each 1% of volume changes a by 0.15% and c by 0.70%.", "The integral of the spin density's size, which is 0.17 μB per atom, changes by −5.23% when squeezed and by +4.47% when stretched, so d ln m/d ln V is 2.43. The net moment changes by −0.006 and +0.004 μB per formula unit.", "Its elastic constants didn't settle whether the structure is mechanically stable, and these results are for it with its symmetry kept.", "The remaining notes are on the crystal's structure and ground state.", "The crystal lies 24 meV per atom above another structure of this formula, a measured one (COD 1539310) in space group P6_3/mmc.", "The magnetic order is undecided, since the lowest states are too close to rank with confidence."]}, "run_times": {"this_property": ["r²SCAN+rVV10 relaxation in a fixed cell, 7 runs (12 atoms, 392 k-points, spin-polarised): from 35 s (1 step) to 74 s (3 steps) on 16 vCPUs (AMD EPYC), summing to 7.0 min."]}}